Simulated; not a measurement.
{"formula": "Ag3SiCl2F6", "space_group": "C2/m", "property": "magnetic ground state among collinear orders", "method": {"name": "r²SCAN", "program": "dft", "known_error": "On oxides and halides that come out as metals without a U in our tests, it told rightly whether a magnet has a net moment or is an antiferromagnet in 25 of 44, and gave moments to 32 of 38 that have no magnetic order. Its competing phases and elements may have used any of our builds. Put on one zero, their energies agreed within 0.13 meV per atom in nine of ten, but about one magnetic run in fifty ended in another state."}, "notes": ["The moments are spins alone, and a site's is that within a sphere whose radius is about 0.4 of its atom's shortest bond.", "A label such as Ag1 counts that element's sites, in the structure's order.", "Without a U, r²SCAN can turn an insulating oxide or halide with moments into a metal.", "r²SCAN can give a metal moments that are too large, or that the real one lacks, and can choose the wrong order."], "caution": "Some of these results are doubtful; see the notes after them.", "structure": {"cell": {"a": 12.579, "b": 6.202, "c": 4.691, "beta": 88.7}, "sites": [["Ag", "2a", 0, 0, 0], ["Ag", "4f", 0.25, 0.25, 0.5], ["Si", "2d", 0, 0.5, 0.5], ["Cl", "4i", 0.1879, 0, 0.1254], ["F", "4i", 0.3917, 0, 0.7165], ["F", "8j", 0.0579, 0.3039, 0.6999]], "relaxed_in": "r²SCAN", "starting_structure": "a calculated one from the Alexandria database"}, "values": {"magnetic_order": "ferromagnetic", "kind_of_order_is_decided_in_this_method": false, "net_moment_μB_per_formula_unit": 0.92, "magnetisation_T": 0.059, "site_moments_μB": {"Ag1": 0.29, "Ag2": 0.12, "Cl": 0.12}, "spin_polarisation_at_fermi_level_percent": -57, "list_of_orders": [{"order": "parallel spins", "energy_meV_per_magnetic_atom": 0}, {"order": "spins opposed in all of the Ag1–Ag1 pairs at 4.69 Å, none at 6.20 Å and all at 7.01 Å", "energy_meV_per_magnetic_atom": 0.5}, {"order": "spins opposed in all of the Ag1–Ag1 pairs at 4.69 Å, none at 6.20 Å and none at 7.01 Å", "energy_meV_per_magnetic_atom": 5.8}, {"order": "spins opposed in all of the Ag1–Ag1 pairs at 4.69 Å, all at 6.20 Å and half at 7.01 Å", "energy_meV_per_magnetic_atom": 6.6}]}, "ground_state": {"method": "r²SCAN", "program": "dft", "energy_above_hull_meV_per_atom": 0}, "notes_on_the_results": {"notes": ["By their coarse meshes of k-points, the list's energies can be several meV off.", "The polarisation is averaged over about 0.1 eV, and is negative since it favours the minority spin.", "The magnetic order is undecided, since the lowest states are too close to rank with confidence. One of them has opposed spins and no net moment, and the values are for another.", "This is the lowest state found from 11 collinear starts. The list's distances and energies, per magnetic atom, are from rougher runs with fewer k-points, on the structure relaxed from parallel spins. With the full k-points, and relaxed only where that promised a gain, the best other state lies 1.4 meV per magnetic atom higher. The list leaves out further states, from +8.2 up. The atoms that count as magnetic here are 1/3 of the Ag.", "The ground state's Fermi level lies about 0.5 eV below a gap of about 2.7 eV, with 1 hole between them for every 12 atoms. It isn't a half-metal: the majority spin has a gap of 3.04 eV, but the Fermi level lies 0.08 eV below it."]}}